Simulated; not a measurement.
{"formula": "Cs2NaIrF6", "space_group": "Fm-3m", "property": "Mössbauer parameters", "of": {"nucleus": "193Ir"}, "method": {"name": "r²SCAN", "program": "dft", "known_error": "In our tests its isomer shifts missed 7 measured ones by 0.12 mm/s on average, of a range of 2.5, but none was in an alloy."}, "notes": ["The parameters are for atoms at rest. They are calculated with harder PAW data than usual. Velocities are for the γ ray of 73 keV.", "The isomer shift is against Ir metal, from the density at the nucleus by a straight line that is fitted to the measured shifts of 7 sites. So few sites make the known error itself unsure, and five of them are complex ions, which we calculated in salts of our own choice.", "The values leave out spin–orbit coupling.", "The remaining notes are on the crystal's structure and ground state.", "In our tests on compounds of Rh, Ir, Pd, Pt or Au with oxygen or a halogen, the gap in r²SCAN was typically 30 to 50% narrower than HSE06's, which may itself be too wide.", "With spin–orbit coupling a gap in r²SCAN is usually too narrow, so it needn't be nearer the real one than the gap without."], "values": {"sites": {"Ir": {"isomer_shift_mm_per_s": -3.11, "quadrupole_splitting_mm_per_s": 0}}}, "structure": {"cell": {"a": 8.751}, "sites": [["Cs", "8c", 0.25, 0.25, 0.25], ["Na", "4a", 0, 0, 0], ["Ir", "4b", 0.5, 0.5, 0.5], ["F", "24e", 0.268, 0, 0]], "relaxed_in": "r²SCAN", "starting_structure": "a calculated one from the Materials Project"}, "ground_state": {"method": "r²SCAN", "program": "dft", "energy_above_hull_meV_per_atom": 0, "magnetic_order": "none"}, "notes_on_the_results": {"notes": ["By Löwdin's projections, Ir's d orbitals hold 7.15 electrons. These counts move charge from anions to cations, so they compare only between sites with like neighbours, and to about 0.03 electron."]}, "run_times": {"this_property": ["r²SCAN single point with electric field gradients (10 atoms, 6×6×6 k-mesh, 800 eV cutoff): 8 s on 4 vCPUs (AMD EPYC).", "r²SCAN single point (10 atoms, 6×6×6 k-mesh): 5 s on 4 vCPUs (AMD EPYC).", "Together these used 52 vCPU-seconds."]}}